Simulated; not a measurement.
{"formula": "Lu5Ge3", "space_group": "P6_3/mcm", "property": "relaxed structure and ground state", "method": {"name": "PBE+D3", "program": "dft", "in_general": "The crystal is relaxed with density functional theory in a plane-wave PAW code, using PBE+D3, with spin. That is PBE, a GGA functional, with the D3(BJ) correction for dispersion forces. DFT starts from a learned potential's guess (PET-MAD or PET-OMat) where that lies near the starting structure, and from the starting structure too where the guess goes far. A few collinear magnetic orders are tried wherever a moment survives, and the relaxation keeps the starting symmetry unless such an order lowers it. All this is at 0 K, for perfectly ordered crystals, without zero-point energy, spin–orbit coupling or a Hubbard U."}, "values": {"volume_Å3_per_atom": 22.31, "density_g_per_cm3": 10.17, "formation_energy_eV_per_atom": -0.828, "band_gap_eV": 0.0, "magnetic_order": "none"}, "structure": {"cell": {"a": 8.209, "c": 6.117}, "sites": [["Lu", "4d", "1/3", "2/3", 0], ["Lu", "6g", 0.24, 0, 0.25], ["Ge", "6g", 0.6053, 0, 0.25]], "relaxed_in": "PBE+D3", "starting_structure": "a calculated one from the Materials Project", "before_relaxation": {"space_group": "P6_3/mcm", "cell": {"a": 8.233, "c": 6.204}, "sites": [["Lu", "4d", "1/3", "2/3", 0], ["Lu", "6g", 0.2412, 0, 0.25], ["Ge", "6g", 0.6064, 0, 0.25]]}}, "notes_on_the_results": {"notes": ["Relaxed Lu₅Ge₃: space group P6_3/mcm, 16 atoms in the primitive cell, 22.31 Å³ per atom, 10.17 g/cm³", "Neighbours: Lu1 has 6 Ge at 2.95 Å and 8 Lu (2 at 3.06 and 6 at 3.54 Å). Lu2 has 5 Ge (2 at 2.83, 1 at 3.00 and 2 at 3.31 Å) and 10 Lu (2 at 3.41, 4 at 3.54 and 4 at 3.64 Å). Ge has 9 Lu at 2.83 to 3.31 Å. The shortest Ge–Ge distance is 3.51 Å.", "Formation energy: −0.828 eV per atom, from hcp Lu (space group P6_3/mmc) and Ge (space group Fd-3m).", "Magnetism: no moments. No lower state came from starting with parallel spins.", "Band gap (PBE+D3): none, so it is a metal. The density of states at the Fermi level, averaged over about 0.1 eV, is 0.46 per eV per atom."]}, "run_times": {"this_calculation": ["PBE+D3 single point, 5 runs (16 atoms): from 11 s (150 k-points, light settings) to 25 s (150 k-points, spin-polarised, light settings) on 4 vCPUs (AMD EPYC), summing to 95 s.", "PBE+D3 relaxation (16 atoms, 150 k-points, 5 steps): 26 s on 16 vCPUs (Intel Xeon).", "PBE+D3 single point with band energies (16 atoms, 175 k-points, bands at 78 k-points): 31 s on 16 vCPUs (Intel Xeon).", "s-dftd3, D3 dispersion energies at several volumes (16 atoms): 1 s on 4 vCPUs (Intel Xeon).", "Together these used 22 vCPU-minutes."]}}